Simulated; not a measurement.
{"material": "amorphous SiO₂/largely crystalline HfO₂ with an oxide layer of 50% Ca and 50% Y", "family": "dipole layers between amorphous silica and largely crystalline hafnia", "design": {"dopant": "Ca", "codopant": "Y", "share": 50}, "added_cations_1e14_per_cm2": {"Ca": 3.63, "Y": 3.63}, "method": "Learned potentials made this structure. NEP89 quenched the two films, and PET-MAD relaxed them, and then, with every mass set to 25 u, melted the middle of the stack at 5000 K, held it at 3200 K for 4.5 ps, cooled it to 1400 K in 9 ps and then to 100 K, and relaxed it. r²SCAN at 500 eV (PAW, Γ point, dipole correction) then relaxed it for up to 12 steps, towards 0.12 eV/Å. Atoms tagged 0 stayed where the potentials put them, and those tagged 2 moved as one body. The undoped stacks' and crystalline oxides' values were calculated beforehand in the DFT code, with the same PAW files. A threshold shift is the vacuum step of a blank, which is the same stack with a layer of HfO₂, less this stack's.", "check_against_measurements": "This method missed its check: for six elements, differences between mean shifts were 0.32 V off, where 0.25 was allowed and predicting no change gives 0.44. That supports a large change's direction, and not its size. The other quantities are unchecked. No measured shift was compared for Ca. Measured with Y alone, in other stacks: −0.14 V for 0.1 nm of its oxide, and −0.22 V for 0.7 nm (Zheng et al., IEEE Transactions on Electron Devices, 2022).", "limits": "There is no silicon channel, gate metal or fixed charge, and the layer was put at the interface by hand. The potentials have no explicit long-range electrostatics. PET-MAD's energies favour large dipoles more than r²SCAN's do, so it probably exaggerates differences between layers. The slab's free faces can set its gap. The melt's height is fixed by an assumed volume for each oxide, which the added thickness mostly repeats.", "note": "This is one small glass. Its step scatters from glass to glass by 0.6 to 1.2 V, depending on the layer, so only the mean of many is a prediction. A state's shares are as the DFT code divides it among the atoms, and another division would give other shares.", "zero_of_the_shifts": "The blank only adds HfO₂ to HfO₂, which should shift nothing, yet its vacuum step lies 0.26 ± 0.05 V from that of the stack with no layer, for an unknown cause. So the zero of these shifts is unsure by about that much, and those from the blank were mostly more negative than the measured ones.", "threshold_shift_of_all_cells_V": {"mean": -0.735, "standard_error": 0.08, "cells": 128, "mean_from_the_stack_with_no_layer": -0.47}, "r2SCAN": {"vacuum_step_hafnia_less_silica_eV": -1.559, "slab_gap_eV": 3.985, "highest_filled_state_shares": {"O": 0.93, "Si": 0.04, "Hf": 0.0, "Y": 0.0, "Ca": 0.02}, "lowest_empty_state_shares": {"O": 0.42, "Si": 0.0, "Hf": 0.58, "Y": 0.0, "Ca": 0.0}, "threshold_shift_V": 0.33, "largest_force_left_eV_per_angstrom": 1.314, "dopants": {"Ca": {"effective_coordination_number": 4.42, "oxygen_bond_angstrom": 2.294, "share_of_its_oxygens_on_Si": 0.44, "share_of_its_oxygens_on_Hf": 0.5}, "Y": {"effective_coordination_number": 5.23, "oxygen_bond_angstrom": 2.27, "share_of_its_oxygens_on_Si": 0.53, "share_of_its_oxygens_on_Hf": 0.53}}, "Si_O_Si_bridges": 42, "oxygens_on_one_Si": 12, "O_O_bonds": 0}, "structure_from_the_learned_potentials": {"cell_angstrom": [10.5, 10.5, 29.0], "elements": "O Si O O Si Si O O O O O Si O Si O Si O O Si O O O O Si Si O Si O Si O Si O O O Si Si O O Si O O O Si O Si O Si Si Si O O O Si Si O O O Si O O O O O O O Si O O O O O O O O O Hf Hf O O O O O O O O Hf O O O O O O O Hf O O O O O O Hf Hf O O O O Hf O Hf Hf O O O Hf Hf O O O O Hf O O O Hf O Hf O O O Hf Hf Hf O Hf O Hf O Hf Hf Hf Hf O O Hf Y O Ca O O Ca O O O O O O Ca O Y Ca Y Y", "tags": "100000110010011000101101101111001010101110010001001100001110001000001010212211122222122112221212211112211111122111121221112122222222221111221111111111111111111111", "positions_angstrom": [[8.644, 9.522, 9.848], [5.124, 1.172, 6.399], [5.323, 3.706, 8.737], [8.865, 1.651, 6.102], [7.66, 2.62, 6.621], [10.136, 1.412, 7.072], [5.429, 1.3, 12.958], [2.015, 10.323, 13.446], [8.237, 4.099, 6.368], [4.528, 6.225, 8.743], [7.359, 7.683, 12.423], [8.641, 9.618, 8.229], [7.549, 8.554, 5.377], [1.443, 9.479, 12.151], [2.133, 4.586, 12.411], [0.167, 6.698, 8.763], [8.772, 8.165, 7.527], [3.753, 8.69, 9.204], [3.115, 10.115, 9.616], [9.89, 0.076, 7.95], [9.393, 3.991, 10.165], [4.266, 0.275, 10.584], [0.75, 8.021, 7.967], [9.026, 5.409, 10.814], [2.517, 10.191, 15.003], [2.434, 0.303, 8.263], [6.593, 6.984, 11.158], [7.55, 5.909, 10.368], [2.467, 3.62, 11.188], [3.261, 4.541, 10.113], [5.025, 7.752, 8.787], [9.002, 6.321, 5.558], [6.064, 2.006, 10.511], [10.246, 2.674, 8.1], [9.108, 10.489, 11.126], [6.013, 2.256, 8.934], [10.312, 9.653, 11.993], [3.163, 4.462, 7.34], [10.27, 2.702, 9.774], [1.266, 2.887, 10.381], [5.354, 6.226, 11.871], [3.552, 1.296, 6.019], [1.809, 5.321, 7.037], [1.971, 8.85, 15.748], [9.44, 5.14, 6.587], [1.423, 5.681, 8.59], [2.34, 0.419, 6.653], [5.939, 2.471, 14.098], [8.935, 7.883, 5.918], [7.305, 10.165, 7.504], [1.92, 9.951, 10.683], [7.976, 0.182, 12.184], [4.047, 4.688, 8.732], [1.264, 8.144, 6.418], [5.156, 1.198, 8.037], [0.493, 4.634, 6.317], [6.095, 7.994, 9.973], [4.817, 1.537, 11.45], [9.705, 1.35, 10.449], [9.471, 5.82, 8.064], [0.996, 1.225, 6.247], [10.416, 8.448, 5.514], [6.765, 3.621, 13.422], [2.024, 6.709, 6.171], [6.22, 2.295, 5.909], [6.49, 9.203, 6.456], [7.465, 2.416, 8.225], [5.609, 8.139, 7.312], [10.134, 6.646, 10.32], [2.268, 9.375, 6.13], [3.571, 2.518, 11.651], [5.518, 10.246, 5.721], [4.296, 5.006, 23.573], [2.848, 8.076, 18.867], [6.781, 10.254, 21.805], [8.256, 3.255, 23.192], [9.166, 6.972, 19.477], [5.396, 8.562, 19.932], [7.918, 3.306, 17.849], [1.531, 3.252, 21.806], [4.299, 8.504, 23.569], [6.778, 3.256, 21.81], [9.503, 3.263, 21.605], [4.299, 1.504, 23.57], [9.005, 6.838, 14.806], [5.666, 5.006, 22.1], [4.256, 10.257, 21.613], [5.493, 1.493, 20.032], [0.011, 6.542, 18.01], [1.531, 6.751, 21.809], [1.856, 1.5, 23.62], [9.551, 1.507, 23.558], [8.242, 5.092, 19.593], [0.418, 5.002, 22.091], [0.202, 8.473, 19.947], [7.11, 8.506, 23.621], [1.856, 4.999, 23.621], [0.089, 3.436, 17.896], [3.123, 1.675, 18.655], [3.028, 4.947, 19.408], [1.42, 4.98, 18.149], [0.421, 8.501, 22.089], [4.252, 6.757, 21.614], [5.532, 4.973, 19.922], [0.232, 1.55, 19.845], [6.626, 5.26, 15.986], [6.736, 5.046, 17.987], [5.015, 6.371, 17.713], [6.584, 10.233, 19.485], [0.421, 1.501, 22.088], [7.112, 1.504, 23.62], [5.193, 3.449, 17.716], [1.278, 10.217, 18.223], [9.834, 10.218, 19.119], [4.272, 3.209, 19.468], [1.856, 8.503, 23.62], [9.732, 1.041, 17.152], [6.78, 6.754, 21.81], [1.534, 10.252, 21.803], [4.201, 6.733, 19.464], [8.166, 1.044, 19.2], [2.418, 3.532, 17.009], [9.549, 5.007, 23.566], [9.358, 3.391, 19.485], [9.551, 8.503, 23.561], [8.257, 6.753, 23.193], [4.251, 3.26, 21.615], [9.504, 6.756, 21.604], [7.109, 5.004, 23.623], [3.002, 3.251, 23.199], [8.257, 10.253, 23.19], [5.668, 1.504, 22.098], [9.507, 10.255, 21.604], [3.003, 10.251, 23.196], [7.735, 6.854, 17.962], [8.368, 7.8, 16.335], [4.598, 2.978, 14.906], [1.282, 8.151, 17.516], [3.003, 6.751, 23.199], [5.669, 8.505, 22.098], [1.247, 1.75, 17.58], [0.267, 4.877, 19.992], [6.859, 8.707, 15.545], [7.816, 1.517, 17.096], [7.235, 5.652, 13.84], [2.156, 1.039, 15.886], [4.71, 8.079, 16.051], [6.727, 1.611, 15.301], [8.172, 8.928, 19.523], [2.925, 10.155, 19.773], [6.152, 0.31, 17.621], [2.295, 6.33, 16.93], [4.149, 10.159, 15.176], [4.213, 6.439, 14.57], [1.744, 7.922, 12.455], [9.073, 5.417, 12.41], [6.622, 9.753, 13.505], [9.755, 8.885, 17.323], [4.077, 4.903, 16.081], [9.884, 7.43, 12.802], [3.334, 6.342, 12.626], [4.41, 1.521, 16.523]]}, "structure_after_r2SCAN": {"cell_angstrom": [10.5, 10.5, 29.0], "elements": "O Si O O Si Si O O O O O Si O Si O Si O O Si O O O O Si Si O Si O Si O Si O O O Si Si O O Si O O O Si O Si O Si Si Si O O O Si Si O O O Si O O O O O O O Si O O O O O O O O O Hf Hf O O O O O O O O Hf O O O O O O O Hf O O O O O O Hf Hf O O O O Hf O Hf Hf O O O Hf Hf O O O O Hf O O O Hf O Hf O O O Hf Hf Hf O Hf O Hf O Hf Hf Hf Hf O O Hf Y O Ca O O Ca O O O O O O Ca O Y Ca Y Y", "tags": "100000110010011000101101101111001010101110010001001100001110001000001010212211122222122112221212211112211111122111121221112122222222221111221111111111111111111111", "positions_angstrom": [[8.557, 9.542, 9.832], [5.124, 1.172, 6.399], [5.323, 3.706, 8.737], [8.865, 1.651, 6.102], [7.66, 2.62, 6.621], [10.136, 1.412, 7.072], [5.21, 1.136, 12.864], [1.794, 10.236, 13.294], [8.237, 4.099, 6.368], [4.528, 6.225, 8.743], [7.524, 7.75, 12.261], [8.641, 9.618, 8.229], [7.549, 8.554, 5.377], [1.314, 9.371, 12.001], [2.049, 4.518, 12.381], [0.167, 6.698, 8.763], [8.772, 8.165, 7.527], [3.753, 8.69, 9.204], [3.052, 10.077, 9.58], [9.89, 0.076, 7.95], [9.34, 3.943, 10.129], [4.196, 0.228, 10.521], [0.75, 8.021, 7.967], [9.008, 5.382, 10.744], [1.9, 9.967, 14.885], [2.434, 0.303, 8.263], [6.672, 7.037, 11.101], [7.539, 5.904, 10.291], [2.42, 3.606, 11.134], [3.266, 4.598, 10.139], [5.025, 7.752, 8.787], [9.002, 6.321, 5.558], [6.025, 1.966, 10.503], [10.246, 2.674, 8.1], [9.066, 10.473, 11.102], [6.013, 2.256, 8.934], [10.19, 9.505, 11.887], [3.163, 4.462, 7.34], [10.246, 2.673, 9.755], [1.255, 2.904, 10.288], [5.449, 6.334, 11.904], [3.552, 1.296, 6.019], [1.809, 5.321, 7.037], [1.044, 8.709, 15.378], [9.44, 5.14, 6.587], [1.423, 5.681, 8.59], [2.34, 0.419, 6.653], [5.459, 2.358, 13.997], [8.935, 7.883, 5.918], [7.305, 10.165, 7.504], [1.81, 9.905, 10.574], [7.976, 0.345, 12.158], [4.047, 4.688, 8.732], [1.264, 8.144, 6.418], [5.156, 1.198, 8.037], [0.493, 4.634, 6.317], [6.102, 8.028, 9.946], [4.731, 1.481, 11.354], [9.75, 1.301, 10.429], [9.471, 5.82, 8.064], [0.996, 1.225, 6.247], [10.416, 8.448, 5.514], [6.273, 3.579, 13.432], [2.024, 6.709, 6.171], [6.22, 2.295, 5.909], [6.49, 9.203, 6.456], [7.465, 2.416, 8.225], [5.609, 8.139, 7.312], [10.127, 6.61, 10.31], [2.268, 9.375, 6.13], [3.526, 2.502, 11.54], [5.518, 10.246, 5.721], [3.607, 4.818, 23.254], [2.124, 7.771, 18.509], [6.092, 10.067, 21.486], [7.566, 3.068, 22.873], [8.434, 6.863, 19.215], [4.661, 8.389, 19.59], [7.214, 3.1, 17.572], [0.842, 3.064, 21.487], [3.609, 8.316, 23.25], [6.089, 3.068, 21.49], [8.814, 3.076, 21.286], [3.61, 1.317, 23.251], [8.818, 6.709, 14.672], [4.977, 4.818, 21.78], [3.567, 10.069, 21.293], [4.838, 1.333, 19.712], [-0.8, 6.3, 17.685], [0.842, 6.564, 21.489], [1.167, 1.312, 23.301], [8.862, 1.32, 23.239], [7.583, 4.896, 19.271], [-0.272, 4.815, 21.772], [-0.454, 8.251, 19.663], [6.421, 8.319, 23.302], [1.166, 4.812, 23.302], [-0.634, 3.223, 17.582], [2.499, 1.465, 18.353], [2.347, 4.761, 19.057], [0.658, 4.778, 17.862], [-0.269, 8.313, 21.77], [3.563, 6.57, 21.295], [4.861, 4.798, 19.62], [-0.404, 1.37, 19.527], [6.724, 5.544, 15.866], [6.138, 4.907, 17.748], [4.326, 6.074, 17.332], [5.918, 10.037, 19.22], [-0.268, 1.314, 21.769], [6.422, 1.316, 23.3], [4.525, 3.341, 17.389], [0.625, 9.969, 17.944], [9.175, 10.005, 18.871], [3.609, 3.044, 19.144], [1.167, 8.316, 23.301], [9.113, 0.786, 16.904], [6.091, 6.567, 21.491], [0.844, 10.065, 21.484], [3.539, 6.522, 19.116], [7.52, 0.872, 18.964], [1.69, 3.322, 16.759], [8.86, 4.82, 23.246], [8.66, 3.173, 19.182], [8.862, 8.316, 23.242], [7.568, 6.566, 22.874], [3.562, 3.073, 21.296], [8.814, 6.568, 21.285], [6.42, 4.817, 23.304], [2.312, 3.063, 22.88], [7.568, 10.066, 22.871], [4.979, 1.317, 21.779], [8.817, 10.068, 21.285], [2.314, 10.064, 22.877], [6.829, 6.854, 17.988], [7.72, 7.313, 16.155], [4.039, 2.772, 14.699], [0.519, 7.929, 17.178], [2.314, 6.563, 22.88], [4.98, 8.318, 21.779], [0.577, 1.54, 17.341], [-0.402, 4.648, 19.689], [6.478, 8.447, 15.207], [7.217, 1.276, 16.893], [7.18, 5.513, 13.624], [1.54, 0.857, 15.674], [4.414, 7.837, 15.812], [6.206, 1.448, 15.147], [7.502, 8.802, 19.413], [2.317, 9.871, 19.41], [5.539, 0.066, 17.342], [1.484, 6.096, 16.555], [3.452, 9.804, 15.313], [3.793, 6.233, 14.389], [1.708, 7.832, 12.27], [9.018, 5.323, 12.339], [6.652, 9.692, 13.33], [8.978, 8.602, 17.236], [3.177, 4.705, 15.791], [9.886, 7.325, 12.878], [3.282, 6.272, 12.376], [3.8, 1.299, 16.323]]}, "run_times": ["melt and quench of 2 cells with the learned potential PET-MAD, 64 runs (162 atoms): 2,284 to 5,014 s each on 4 vCPUs (AMD EPYC, Intel Xeon).", "r²SCAN relaxation, 128 runs (162 atoms): 101 to 951 s each on 16 vCPUs (AMD EPYC, Intel Xeon).", "HSE06 single point, 4 runs (162 atoms): 421 to 576 s each on 16 vCPUs (AMD EPYC)."]}